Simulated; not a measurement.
{"formula": "RbFe(SeO3)(SeO4)", "space_group": "R-3m", "property": "refractive index and optical absorption", "method": {"name": "r²SCAN+U by independent particles, moved to HSE06's gap, without excitons, local fields, phonons or spin–orbit coupling", "program": "dft", "known_error": "We have no test on magnets, and in our tests on 54 other crystals with direct gaps over 1.2 eV, it missed the refractive index measured below the gap by 3% on average."}, "notes": ["In a magnet one shift for all transitions is crude, and those within an ion's own shell, which colour many such crystals, are missing.", "The onsets share the error of HSE06's gap. In our tests on 44 magnetic insulators of 3d metals, HSE06 missed the measured gap, mostly an edge of absorption, by 0.7 eV on average, and was usually too wide.", "The remaining notes are on the crystal's structure and ground state.", "In our tests on oxides, the gap in r²SCAN with a U missed measured ones by 0.5 eV on average, and was about as often too wide as too narrow.", "r²SCAN+U can choose the wrong magnetic order, or give one to a crystal that really has none."], "caution": "Some of these results are doubtful; see the notes after them.", "structure": {"cell": {"a": 5.447, "c": 40.867}, "sites": [["Rb", "3a", 0, 0, 0], ["Rb", "3b", 0, 0, 0.5], ["Fe", "6c", 0, 0, 0.0981], ["Se", "6c", 0, 0, 0.2289], ["Se", "6c", 0, 0, 0.385], ["O", "6c", 0, 0, 0.3455], ["O", "18h", 0.1594, 0.8406, 0.791], ["O", "18h", 0.1646, 0.8354, 0.6012]], "relaxed_in": "r²SCAN+U (U = 2.5 eV on Fe)", "starting_structure": "a measured one from the Crystallography Open Database"}, "values": {"refractive_index_at_long_wavelengths": 1.79, "electronic_permittivity": 3.22, "refractive_index_at_589_nm": 1.84, "refractive_index_at_589_nm_by_polarisation": {"across c": 1.88, "along c": 1.75}, "birefringence_at_long_wavelengths": 0.112, "birefringence_at_589_nm": 0.131, "abbe_number": 22, "onset_of_direct_absorption_at_1_per_μm_eV": 3.78, "onset_above_band_gap_eV": 0.11, "onset_of_direct_absorption_at_10_per_μm_eV": 4.0, "direct_absorption_at_589_nm_per_μm": 0, "efficiency_of_an_ideal_solar_cell_0.5_μm_thick_by_direct_absorption_percent": 0.4}, "ground_state": {"method": "r²SCAN+U", "program": "dft", "energy_above_hull_meV_per_atom": 0, "magnetic_order": "antiferromagnetic"}, "notes_on_the_results": {"notes": ["Every transition is moved up by 1.04 eV, which makes the least direct gap 3.69 eV, as in HSE06. The band gap in HSE06 is 3.67 eV, and without phonons nothing is absorbed between the two.", "The transition across r²SCAN+U's least direct gap is weak: its Kane energy 2|p|²/m is 0.01 eV, as a mean over polarisations (0.02 across c and 0.00 along c). Several states lie at each end, and the Kane energy is summed over those at one end. The first transition at that point whose mean Kane energy is 1 eV or more lies 2.86 eV higher.", "Some polarisation reaches 1 per μm at 3.76 eV, and at 3.88 eV all of them do, a spread of 0.13 eV. By axis, it is first reached at 3.76 eV across c and 3.88 eV along c.", "Up to 11 eV, the mean ε₂, smoothed, has peaks of 1.8 at 4.8 eV, 1.7 at 5.9 eV, 3.2 at 7.6 eV and 3.3 at 9.7 eV.", "The order of its spins splits polarisations that the given structure makes alike, so the spread of the onsets is unsure, and the birefringence may owe something to that order.", "The remaining notes are on the crystal's structure and ground state.", "A non-collinear magnetic order, of which none was calculated, is likely to be lower."]}, "run_times": {"this_property": ["HSE06 single point with band energies (44 atoms, 15 k-points, bands at 6 k-points, spin-polarised): 99 s on 32 vCPUs (AMD EPYC).", "r²SCAN+U single point with independent-particle optics, 2 runs (44 atoms, 64 k-points, spin-polarised): 94 s (1 k-point for the optics, 92 empty bands) and 55 min (163 empty bands) on 16 vCPUs (AMD EPYC).", "Together these used 16 vCPU-hours."]}}